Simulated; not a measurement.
{"title": "Electromigration: the electrons' wind on Al as it jumps into a vacancy of Al8Mo3", "method": "Plane-wave PAW DFT, at 570 eV with a Fermi–Dirac smearing of 0.1 eV and no spin–orbit coupling, in a cell of 132 sites at the cold lattice. r²SCAN relaxed this named jump's ends, from shaken starts, and its path, by a nudged elastic band of five images that also tried three routes to the side, and searched its start and top for lower electronic states. Other routes through the crystal weren't searched here. On a spline through that band, and with no further relaxation, 9 images gave self-consistent Hamiltonians on 4×4×4 k-points, which the program projected on s, p and d orbitals on 2×2×2. The highest energy is that of a parabola through the top three. The wind is from our own script, and not from that program. It sets each Hamiltonian into the infinite crystal, solves for the scattered waves at the Fermi level (broadened by 0.06 eV) to all orders, fills them as a current would with one relaxation time for all, and sums their work on the atom and its yielding neighbours. Between images it interpolates the Hamiltonians by a cubic, and takes more points of that wherever the force peaks. PBEsol, RPBE and LAK take the same path, scaled to each one's own volume of the crystal, and start from the same spin state. This is a jump in the bulk, whereas atoms in a thin line mostly move along its boundaries and faces. LAK's energies aren't given.", "our tests": "From cells of 64 sites to ones of 108 or 125, r²SCAN's K changed by 1 to 11% for the own atoms of Al, Cu and Mo, by 9 µΩ·cm (over half of a value near zero) for Rh's, and by 40% for Ni in NiAl. From about 100 sites to twice as many, it changed by 7% for that jump and by 4% for one of Al in CuAl2. Twice as many images changed it by 2% or less for Mn in Cu and Nb in Al3Nb, by 3 and 12 µΩ·cm (17% and nearly all, of values near zero) for Ir in IrAl and Rh in RhSi, and by 6 to 48% for Co in Cu, Rh, Ir, W and Co2Si, whose electronic state seems to switch on the way. A band of 11 images changed it by at most 5% in five crooked jumps, and twice the broadening raised Mo's by 11%. On unrelaxed jumps in PBEsol, a rough second route through the program's own linear response gave the force at the top within about 15% in Cu and Al and 35% in Mo. The single relaxation time is untested, and matters most where electrons and holes nearly cancel.", "lab check": "This method missed its lab check. Against 14 firmly measured effective charges times resistivities, nearly all in noble or simple metals, the main method had the wrong sign in 1 (sodium, whose cold cell distorted), and erred by a factor of 1.7 on average, with a wrong sign counted as tenfold. Against 14 less certain ones it had the wrong sign in 4, and the factor was 3.3. In transition metals its sign was wrong in 3 of 4. Most measurements include the direct force, and laboratories differ severalfold. We found none for Ru, Mo, Rh, Ir, W or a compound.", "host": {"formula": "Al8Mo3", "structure": "space group C2/m", "space group": "C2/m (12)", "a, b and c in r²SCAN, Å": [9.174, 3.634, 10.027], "α, β and γ, degrees": [90.0, 100.9, 90.0]}, "jump": {"sites": "from the Al site 4i (number 3) to the Al site 4i (number 4)", "length, Å": 2.68, "in units of a, b and c": [-0.05, -0.5, 0.18], "its path, in r²SCAN": "With its copies this jump leads only along chains."}, "result": {"about": "K is the current's work over the whole jump, divided by the jump's length, the charge e and the current density. It's negative where the atom is pushed along the electrons' flow, towards the anode, and K over the metal's resistivity is the wind's part of this jump's effective charge Z*. The field's direct force isn't in it. An element's measured Z* combines all the jumps that carry it through the crystal, and a solute's also has the flow of vacancies around it.", "the wind's coefficient K, in µΩ·cm, for a current along the jump": {"r²SCAN": -30, "PBEsol": -165, "RPBE": -125, "LAK": 115}, "K with the Fermi level 0.05 eV lower and higher, in r²SCAN": [-151, -386], "direction": "The methods disagree on the wind's direction. K's real sign may be the opposite, since this method often had the wrong sign against the few, uncertain measurements in transition metals. This record's doubts may reach the sign too.", "the size of its mean force at 10 MA/cm², in r²SCAN, eV/µm": 0.03, "the highest energy over the start, with no current, eV": {"r²SCAN": 0.37, "PBEsol": 0.26, "RPBE": 0.26}, "rates": {"about": "The common logarithm of (kT/h) exp(−E/kT), per second, for this jump once the vacancy is there, with the highest energy as E. The prefactor is assumed, so it may be a power of ten or two off. In our tests, larger cells changed such barriers by up to 7%, or by up to about 2.5 powers of ten at 105 °C.", "105 °C": {"r²SCAN": 8.0, "PBEsol": 9.4, "RPBE": 9.4}, "400 °C": {"r²SCAN": 10.4, "PBEsol": 11.2, "RPBE": 11.2}}, "the highest energy over the end, for the jump back, eV": {"r²SCAN": 0.89, "PBEsol": 0.77, "RPBE": 0.72}}, "along the path, in r²SCAN": {"the atom's progress along the jump at each image, Å": [0.2, 0.49, 0.8, 1.11, 1.43, 1.75, 2.06, 2.35, 2.61], "energy at each image, eV": [0.0, 0.11, 0.28, 0.37, 0.3, 0.12, -0.13, -0.38, -0.52], "K in each stretch between images, µΩ·cm": [1057, 915, 573, 107, -463, -856, -953, -725], "its nearest atoms in r²SCAN, Å": {"at the start": ["1 Al at 2.67", "1 Al at 2.70", "1 Mo at 2.72", "1 Mo at 2.73", "1 Al at 2.74", "1 Al at 2.76", "1 Mo at 2.79", "1 Al at 2.82", "1 Al at 2.88", "1 Al at 2.95", "1 Mo at 3.11"], "at the top": ["1 Al at 2.55", "1 Mo at 2.57", "1 Mo at 2.61", "2 Al at 2.70", "1 Al at 2.95", "1 Al at 2.96"]}, "the whole defect's resistivity, µΩ·cm per at.%": {"by our script, with Ziman's formula, along the jump": {"at the start": 4130.0, "at the middle image": 3370.0}, "at the start, as a mean over directions": {"by that formula": 3560.0, "by the program's own solver, in r²SCAN": 974.0}}}, "doubts": ["Some of these results are doubtful; see the notes after them."], "series": ["The electrons' wind on the host atoms in conductors for wiring"], "structures, in r²SCAN": {"crystal": {"primitive vectors, Å": [[0.0, -3.6336, 0.0], [-4.5869, 1.8168, 0.0011], [1.8983, 0.0, -9.8452]], "atoms, Å": ["Al -1.918 -1.8168 -0.887", "Al -0.7706 0 -8.9571", "Al 1.1952 -1.8168 -8.0773", "Al -3.8838 0 -1.7669", "Al -1.5044 -1.8168 -7.1116", "Al -1.1843 0 -2.7325", "Al -0.3399 -1.8168 -4.5106", "Al -2.3487 0 -5.3335", "Mo 0 0 0", "Mo -3.0722 -1.8168 -3.3543", "Mo 0.3836 0 -6.4898"], "supercell, in primitive vectors": [[1, 2, 1], [-4, -2, 0], [2, -2, 0]]}, "the jump's two sites, Å": [[-1.5044, -1.8168, -7.1116], [-2.3487, -3.6336, -5.3335]], "the atom and its nearest at the start, from its first site": ["Al -0.043 -0.121 0.157", "Al -0.863 1.827 1.786", "Al 0.726 -1.817 -1.798", "Mo 2.007 -1.817 0.703", "Mo -2.726 0.042 0.622", "Al -1.91 -1.817 -0.925", "Al 1.162 0.081 2.626", "Mo 1.902 1.814 0.638", "Al 0.718 1.763 -1.801", "Al -1.875 1.808 -0.956", "Al 2.683 -0.007 -0.955", "Mo -1.199 -0.016 -2.733", "Al -0.043 -3.513 0.156", "Al 0.005 3.632 0.001", "Mo -1.583 0.062 3.765", "Al 1.481 -0.015 -3.608", "Al 3.762 0.062 1.774", "Al -3.858 0 -1.837", "Al -3.243 -1.817 2.562", "Al 0.233 -1.817 4.279", "Mo -2.726 -3.675 0.622"], "the atom and its nearest at the top, from its first site": ["Al -0.326 -0.652 0.824", "Al 1.272 0.073 2.672", "Mo -2.794 0.033 0.628", "Mo 2 -1.826 0.694", "Al -1.975 -1.788 -0.983", "Al -0.834 1.831 1.751", "Al 0.688 -1.711 -1.734", "Al -0.036 -3.514 0.136", "Mo -1.557 0.039 3.718", "Al -1.82 1.76 -0.923", "Mo 1.924 1.838 0.655", "Al 2.694 0.002 -0.924", "Al -3.268 -1.824 2.563", "Al 0.711 1.692 -1.754", "Al 0.263 -1.823 4.289", "Mo -1.226 -0.008 -2.784", "Al 1.163 -3.683 2.617", "Mo -2.723 -3.654 0.622", "Al 3.781 0.035 1.766", "Al -3.429 1.842 2.592", "Al 0.017 3.619 -0.02"]}, "notes_on_the_results": {"doubts": ["Our script's resistivity of the defect at rest is 265% above that of the program's own solver, so its models or its single relaxation time may not suit this case.", "This crystal has few carriers, and our tests were in good metals, so K may be far off."]}, "run_times": ["r²SCAN relaxation of the perfect crystal (11 atoms): 88 s on 8 vCPUs (AMD EPYC).", "r²SCAN relaxations and nudged elastic band in the DFT code (131 atoms): 6,714 s on 16 vCPUs (Intel Xeon 6975P-C).", "r²SCAN single points along a jump, with their models in local orbitals, in the DFT code (131 atoms): 2,943 s on 32 vCPUs (AMD EPYC).", "PBEsol stresses of the perfect crystal, for its volume, in the DFT code (11 atoms): 145 s on 8 vCPUs (AMD EPYC).", "PBEsol single points along a jump, with their models in local orbitals, in the DFT code (131 atoms): 5,367 s on 32 vCPUs (AMD EPYC 9755).", "RPBE stresses of the perfect crystal, for its volume, in the DFT code (11 atoms): 142 s on 8 vCPUs (AMD EPYC).", "RPBE single points along a jump, with their models in local orbitals, in the DFT code (131 atoms): 3,480 s on 32 vCPUs (Intel Xeon).", "LAK stresses of the perfect crystal, for its volume, in the DFT code (11 atoms): 180 s on 8 vCPUs (AMD EPYC).", "LAK single points along a jump, with their models in local orbitals, in the DFT code (131 atoms): 3,502 s on 32 vCPUs (AMD EPYC).", "r²SCAN residual resistivity in the DFT code (131 atoms): 3,463 s on 16 vCPUs (Intel Xeon 6975P-C)."]}